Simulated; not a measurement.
{"formula": "MnZn13", "space_group": "C2/m", "property": "magnetic moments under pressure", "method": {"name": "r²SCAN, from cells of slightly less and more volume with the shape and atoms relaxed, at 0 K", "program": "dft", "known_error": "In our tests of r²SCAN on three strongly magnetic metals, the net moment's fall with pressure was within 12% of the measured one in two of them, but three times too small in YFe₂, and in 29 crystals whose d ln m/d ln V was 1 or more, another meta-GGA found no magnetic order in half, and typically differed by a factor of two in the rest."}, "notes": ["The remaining notes are on the crystal's structure and ground state.", "r²SCAN can give a metal moments that are too large, or that the real one lacks, and can choose the wrong order."], "caution": "The crystal's structure or ground state is in some doubt; see the notes after the results.", "values": {"log_moment_slope_with_log_volume": 1.19, "hydrostatic_bulk_modulus_GPa": 81.1}, "structure": {"cell": {"a": 10.573, "b": 7.714, "c": 5.03, "beta": 100.21}, "sites": [["Mn", "2a", 0, 0, 0], ["Zn", "2c", 0, 0, 0.5], ["Zn", "4i", 0.2286, 0, 0.8788], ["Zn", "4i", 0.3853, 0, 0.5567], ["Zn", "8j", 0.0759, 0.2859, 0.8042], ["Zn", "8j", 0.176, 0.1852, 0.2996]], "relaxed_in": "r²SCAN", "starting_structure": "a calculated one from the Materials Project"}, "ground_state": {"method": "r²SCAN", "program": "dft", "energy_above_hull_meV_per_atom": 11, "magnetic_order": "antiferromagnetic"}, "notes_on_the_results": {"notes": ["With 2% less and more volume (steps of 0.02 in ln V), and the shape and atoms relaxed, in the same magnetic order, the pressure changes by +1.71 and −1.53 GPa, which is a bulk modulus of 81.1 GPa. Each 1% of volume changes a by 0.11%, b by 0.66% and c by 0.22%, and the angles too.", "The integral of the spin density's size, which is 0.28 μB per atom, changes by −2.43% when squeezed and by +2.35% when stretched, so d ln m/d ln V is 1.19.", "The remaining notes are on the crystal's structure and ground state.", "Learned potentials relaxed some other structures of this formula and put them higher, and DFT didn't calculate them, so one may still be lower."]}, "run_times": {"this_property": ["r²SCAN relaxation in a fixed cell, 7 runs (28 atoms, 245 k-points, spin-polarised): from 43 s (2 steps) to 4.5 min (3 steps) on 16 vCPUs, summing to 16 min."]}}